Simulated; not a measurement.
{"formula": "CsTa(PO4)2", "space_group": "C2/m", "property": "orbital make-up of the electronic states", "method": {"name": "r²SCAN, with Löwdin's projections of the states", "program": "our DFT code", "known_error": "In our tests on 61 crystals, our DFT code and VASP agreed within 0.05 eV on a centre and 1 point on a share nine times in ten, but another choice of orbitals often changes a share by 10 to 60% of itself, and typically moves a centre by 0.1 eV, or by 0.3 for an early metal's d and 0.7 for a metal's p."}, "notes": ["Our DFT code projects the states on free atoms' orbitals, made orthogonal by Löwdin's method, and our own script averages over energy, so counts and shares are approximate.", "A shell's centre is the mean energy of the middle 80% of its filled states, over all its element's atoms, and its marks are the means around their 10% and 90% points. Its count includes its share of the bonds, so a formally empty shell has one too.", "What a shell has below the lowest energy that is counted, as in the 2s bands of N, O and F, is left out, so its count can be short.", "Energies are from the valence-band top, and states are counted down to −12 eV, or −17 for Cs 5p. A shell may have gaps between its marks, so its centre is a mean and needn't be a level. Weight in a distant band can pull a mark far out, and the centre too.", "The shares of the highest filled and the lowest empty state are means over any states that are degenerate with them. Those within 0.3 eV can differ, since a flatter band nearby can outweigh that state.", "The rest of the states lies in shells that aren't named, such as most elements' outer s, or in no orbital, as between the atoms. Most metals' empty p shells aren't projected on, so their neighbours' counts and shares take in part of that weight.", "The empty d shell of Cs isn't projected on, so the other atoms' shares take in part of that weight.", "These states are calculated without spin–orbit coupling, which would split Cs 5p and Ta 5d.", "The remaining notes are on the crystal's structure and ground state.", "In a wide-gap oxide of Ti, V, Nb, Ta, Mo or W, the gap in r²SCAN is typically 0 to 15% below the measured edge of absorption, by our tests."], "values": {"filled_shells": {"Cs 5p": {"electrons_per_atom": 6.0, "centre_eV": -5.17, "lower_mark_eV": -5.4, "upper_mark_eV": -4.3}, "Ta 5d": {"electrons_per_atom": 2.3, "centre_eV": -4.83, "lower_mark_eV": -8.5, "upper_mark_eV": -1.9}, "P 3p": {"electrons_per_atom": 1.1, "centre_eV": -4.98, "lower_mark_eV": -7.4, "upper_mark_eV": -1.5}, "O 2p": {"electrons_per_atom": 5.0, "centre_eV": -2.79, "lower_mark_eV": -6.8, "upper_mark_eV": -0.3}}, "shares_within_0.3_eV_of_the_valence_band_top_percent": {"O 2p": 96, "P 3p": 1, "the rest": 2}, "shares_within_0.3_eV_of_the_conduction_band_bottom_percent": {"Ta 5d": 73, "O 2p": 15, "P 3p": 6, "the rest": 7}, "shares_of_the_highest_filled_state_percent": {"O 2p": 97, "P 3p": 1, "the rest": 2}, "shares_of_the_lowest_empty_state_percent": {"Ta 5d": 74, "O 2p": 11, "P 3p": 8, "the rest": 8}}, "structure": {"cell": {"a": 8.737, "b": 5.246, "c": 8.879, "beta": 93.39}, "sites": [["Cs", "2a", 0, 0, 0], ["Ta", "2c", 0, 0, 0.5], ["P", "4i", 0.3563, 0, 0.6922], ["O", "4i", 0.2113, 0, 0.5813], ["O", "4i", 0.322, 0, 0.8531], ["O", "8j", 0.0486, 0.2636, 0.3521]], "relaxed_in": "r²SCAN", "starting_structure": "a calculated one from the Materials Project"}, "ground_state": {"method": "r²SCAN", "program": "our DFT code", "energy_above_hull_meV_per_atom": 0, "magnetic_order": "none"}, "notes_on_the_results": {"notes": ["The highest energy at which Cs 5p holds most of the states is −4.98 eV, with no empty range between that and the next filled states."]}, "run_times": {"this_property": ["Our DFT code, r²SCAN single point with density of states (12 atoms, 108 k-points, 1,183-point k-mesh for the density of states): 15 s on 16 vCPUs (AMD EPYC)."]}}